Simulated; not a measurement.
{"formula": "CaInCr2O8", "space_group": "I-4m2", "property": "refractive index and optical absorption", "method": {"name": "r²SCAN+U by independent particles, moved to HSE06's gap, without excitons, local fields, phonons or spin–orbit coupling", "program": "dft", "known_error": "We have no test on magnets, and in our tests on 54 other crystals with direct gaps over 1.2 eV, it missed the refractive index measured below the gap by 3% on average."}, "notes": ["Spin–orbit coupling, which is left out, may change the gap and this spectrum.", "HSE06 can hold up moments and open a false gap in a compound that is really a metal, as many with one d electron or a mixed valence are.", "The onsets share the error of HSE06's gap. In our tests on 44 magnetic insulators of 3d metals, HSE06 missed the measured gap, mostly an edge of absorption, by 0.7 eV on average, and was usually too wide.", "The remaining notes are on the crystal's structure and ground state.", "r²SCAN+U can choose the wrong magnetic order, or give one to a crystal that really has none."], "caution": "Some of these results are doubtful; see the notes after them.", "values": {"refractive_index_at_long_wavelengths": 2.32, "electronic_permittivity": 5.38, "refractive_index_at_589_nm": 3.65, "refractive_index_at_589_nm_by_polarisation": {"across c": 3.26, "along c": 4.33}, "birefringence_at_long_wavelengths": 0.388, "birefringence_at_589_nm": 1.431, "abbe_number": null, "onset_of_direct_absorption_at_1_per_μm_eV": 2.04, "onset_above_band_gap_eV": 0.11, "onset_of_direct_absorption_at_10_per_μm_eV": 2.09, "direct_absorption_at_589_nm_per_μm": 15, "efficiency_of_an_ideal_solar_cell_0.5_μm_thick_by_direct_absorption_percent": 20.3}, "structure": {"cell": {"a": 7.122, "c": 6.114}, "sites": [["Ca", "2a", 0, 0, 0], ["In", "2c", 0, 0.5, 0.25], ["Cr", "2b", 0, 0, 0.5], ["Cr", "2d", 0, 0.5, 0.75], ["O", "8i", 0.1849, 0, 0.6613], ["O", "8i", 0.32, 0, 0.0715]], "relaxed_in": "r²SCAN+U (U = 1 eV on Cr)", "starting_structure": "a calculated one from the Alexandria database"}, "ground_state": {"method": "r²SCAN+U", "program": "dft", "energy_above_hull_meV_per_atom": 101, "magnetic_order": "antiferromagnetic"}, "notes_on_the_results": {"notes": ["Every transition is moved up by 1.32 eV, which makes the least direct gap 2.01 eV, as in HSE06. The band gap in HSE06 is 1.93 eV, and without phonons nothing is absorbed between the two.", "The transition across r²SCAN+U's least direct gap is forbidden or nearly so: its Kane energy 2|p|²/m is under 0.01 eV. No transition at that point up to 3.0 eV higher has a mean Kane energy of 1 eV. But absorption is strong just above that gap, so the transition across the least direct gap doesn't describe the edge.", "The polarisations' onsets lie close together: their spread, from where one reaches 1 per μm to where all do, is 0.05 eV.", "Up to 9 eV, the mean ε₂, smoothed by 0.1 eV, has peaks of 6.8 at 2.2 eV, 4.9 at 5.3 eV, 6.0 at 7.2 eV and 5.2 at 8.6 eV.", "Light of 589 nm lies above the direct gap, so the index there is the real part of a complex one, which we haven't tested and which can change fast with the wavelength. The mean index doesn't rise from 656 nm to 486, where it is 2.78 and 2.13, so it has no Abbe number.", "Sunlight (AM1.5G) offers 16.2 mA/cm² above the band gap of 1.93 eV, of which a film 500 nm thick on a mirror, with no reflection at its front, absorbs 13.6 by direct transitions. With only the radiative loss of a perfect absorber with that gap, a film's efficiency would be 20.3%. That is as uncertain as the absorption near the edge.", "The shift exceeds the gap that it corrects, so the strength of the absorption near the edge is uncertain. Where that absorption is strong, the index is uncertain too, even at long wavelengths. In a magnet one shift for all transitions is crude, and those within an ion's own shell, which colour many such crystals, are missing.", "The order of its spins splits polarisations that the given structure makes alike, so the spread of the onsets is unsure, and the birefringence may owe something to that order.", "The remaining notes are on the crystal's structure and ground state.", "In our tests on oxides of tetravalent or pentavalent Cr, so narrow a gap in r²SCAN with a U was typically a quarter of HSE06's. So it may be several times too narrow, though the only one that we could set against measurement was too wide."]}, "run_times": {"this_property": ["HSE06 single point with band energies (24 atoms, 30 k-points, bands at 7 k-points, spin-polarised): 86 s on 16 vCPUs (AMD EPYC).", "r²SCAN+U single point with independent-particle optics (24 atoms, 288 k-points, 144-point k-mesh for the optics, 198 bands, k·p interpolation between the k-points, spin-polarised): 2.8 min on 16 vCPUs (AMD EPYC).", "r²SCAN+U single point with independent-particle optics (24 atoms, 288 k-points, 1 k-point for the optics, 61 empty bands, spin-polarised): 3.2 min on 16 vCPUs (AMD EPYC).", "Together these used 2.0 vCPU-hours."]}}